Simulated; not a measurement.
{"formula": "Sr6In5", "space_group": "Immm", "property": "electric field gradients and quadrupole couplings", "method": {"name": "r²SCAN", "program": "dft", "known_error": "In our tests on 74 crystals, none a known magnet or with a U, 83 quadrupole couplings lay typically 10% from the measured ones, but small ones can be far off, and in four salts with nearly degenerate d orbitals Fe's Mössbauer splittings were mostly 1.6 to 3 times too large."}, "notes": ["The gradients are for atoms at rest. Vzz is the tensor's principal value of largest size. A coupling is the size of eQVzz/h, for the isotope's tabulated quadrupole moment Q (Stone, IAEA, INDC(NDS)-0833, 2021). A site's number counts its element's sites in the structure's order.", "Spin–orbit coupling is left out, which can move the gradients at and beside In. In our tests it moved some heavy elements' by next to nothing, and Bi's in Bi₂Se₃ by over half.", "The gradients are those of the magnetic state, whose order, uneven filling of the orbitals or slight distortion can give a site a gradient or an asymmetry that the structure's symmetry forbids. Where it makes a site's atoms differ, the largest is given. An NQR line leaves out the hyperfine field of that order, which would split it."], "caution": "Some of these results are doubtful; see the notes after them.", "structure": {"cell": {"a": 5.706, "b": 8.185, "c": 17.133}, "sites": [["Sr", "4g", 0, 0.2493, 0], ["Sr", "8l", 0, 0.2489, 0.3367], ["In", "2b", 0, 0.5, 0.5], ["In", "4i", 0, 0, 0.1712], ["In", "4j", 0.5, 0, 0.3283]], "relaxed_in": "r²SCAN", "starting_structure": "a calculated one from the Alexandria database"}, "values": {"sites": {"Sr1": {"Vzz_1e21_V_per_m2": -1.36, "asymmetry": 0.87, "isotope": "87Sr", "quadrupole_coupling_size_MHz": 10.1, "highest_NQR_line_MHz": 1.57}, "Sr2": {"Vzz_1e21_V_per_m2": 2.31, "asymmetry": 0.58, "isotope": "87Sr", "quadrupole_coupling_size_MHz": 17.0, "highest_NQR_line_MHz": 2.76}, "In1": {"Vzz_1e21_V_per_m2": -13.9, "asymmetry": 0.16, "Vzz_axis": "along b", "isotope": "115In", "quadrupole_coupling_size_MHz": 259, "highest_NQR_line_MHz": 43.1}, "In2": {"Vzz_1e21_V_per_m2": -1.88, "asymmetry": 0.22, "Vzz_axis": "along b", "isotope": "115In", "quadrupole_coupling_size_MHz": 35.1, "highest_NQR_line_MHz": 5.82}, "In3": {"Vzz_1e21_V_per_m2": 5.17, "asymmetry": 0.62, "Vzz_axis": "along b", "isotope": "115In", "quadrupole_coupling_size_MHz": 96.6, "highest_NQR_line_MHz": 15.6}}}, "ground_state": {"method": "r²SCAN", "program": "dft", "energy_above_hull_meV_per_atom": 39, "magnetic_order": "ferrimagnetic"}, "notes_on_the_results": {"notes": ["At In2, a coarser mesh of k-points changes the gradient by 8%.", "By Löwdin's projections, In1's p orbital along the axis of Vzz holds 1.01 electrons, and the two across it 0.70 each on average; In2's p orbital along the axis of Vzz holds 0.71 electrons, and the two across it 0.68 each on average; In3's p orbital along the axis of Vzz holds 0.70 electrons, and the two across it 0.80 each on average. These counts move charge from anions to cations, so they compare only between sites with like neighbours, and to about 0.03 electron. In our tests such counts followed large changes of a gradient, but not always those of about 10%.", "At Sr1 and Sr2, a coarser mesh of k-points may change the gradient by up to a quarter, or by 0.04 × 10²¹ V/m² where it is small.", "Where the asymmetry is near 1, Vzz's sign and axis say little.", "The remaining notes are on the crystal's structure and ground state.", "DFT often gives a metal weak moments that the real one lacks, so this one's may not be real."]}, "run_times": {"this_property": ["r²SCAN single point with electric field gradients, 2 runs (11 atoms, spin-polarised): 47 s (240 k-points) and 77 s (480 k-points) on 16 vCPUs (AMD EPYC).", "r²SCAN single point (11 atoms, 240 k-points, spin-polarised): 43 s on 16 vCPUs (AMD EPYC).", "Together these used 45 vCPU-minutes."]}}